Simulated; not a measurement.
{"subject": "Diffusion of one Al adatom on Al(111) with Mg in a quarter of its top layer", "series": ["Adatoms on Al(111) with Mg in a quarter of its top layer, in which the adatom changes", "Al adatoms on Al(111), with a solute in a quarter of its top layer, in which the solute changes"], "substrate": "The cell has Al₆₀Mg₄ and one adatom, in 11.28 × 11.28 Å at 60°, and is 22.4 Å high. It was cut from the fcc crystal (a = 3.990 Å in r²SCAN+rVV10), with close-packed rows along x, and its lowest 32 atoms are held. The added element's arrangement is a chosen model, p(2×2), and wasn't compared with others, such as mixed, clustered or misfitted ones. The clean slab was relaxed in each semilocal method, also from one random shake, which found nothing lower by over 0.02 eV. No other reconstruction was tried, whatever the real face does.", "method": {"r²SCAN+rVV10": "Plane-wave PAW in our DFT code, with a cutoff of 450 eV (the middle of a smooth one), 3 × 3 k-points centred on Γ, Gaussian smearing of 0.15 eV extrapolated to zero, and a dipole correction. Sites and saddles were run without spin, unless a test of each found a lower magnetic state. Each site and saddle is converged to 0.03 eV/Å on DFT's own forces, and each saddle's DFT curvature along its path is negative or nearly zero, unless a doubt says otherwise. Forces had an SCF tolerance of 1e-6 eV an atom, which is looser than the default. Each energy had the default, and the program's search for lower electronic states.", "PBEsol": "Converged in the same way at its own lattice constant (+0.6%), with a cutoff of 420 eV. Its points began at r²SCAN+rVV10's, and it had no search of its own for other sites or paths.", "RPBE": "Converged in the same way at its own lattice constant (+1.9%), with a cutoff of 420 eV. Its points began at r²SCAN+rVV10's, and it had no search of its own for other sites or paths.", "search": "The learned potential PET-MAD-S v1.6.0, corrected to this case's 24 r²SCAN+rVV10 points, proposed the structures. From 9 unlike places it found 2 sites and traced 1 path between sites, and 5 exchanges with one surface atom, of which DFT followed the lowest if it came within about 0.6 eV of the hops. Every energy here is DFT's, but which sites a saddle joins, and the stability of each point in other directions, rest on that corrected potential.", "left_out": "The energies have no zero-point or thermal part, and no spin–orbit coupling. The cell is neutral, and the surface has no defects but those named."}, "known_errors": ["No measurement on a strained, capped, alloyed or partly covered metal was compared. Against 87 measured barriers on flat faces, mostly of metals, r²SCAN+rVV10's median error is 26% (0.08 eV), more often too high than too low, which misses our mark of 20%. Between cases that share an adatom or a substrate and differ by over 0.1 eV, it has the right order in 169 of 186 pairs, with a mean error of 47% of the mean difference. The measurements have errors too, and those of different laboratories sometimes differ severalfold. On the 67 that all three have, the median errors are 25% in r²SCAN+rVV10, 26% in PBEsol and 19% in RPBE.", "Against 26 measured adsorption energies of metal atoms, nearly all on metals, r²SCAN+rVV10's median error is 26% (0.53 eV; always guessing the measured median gives 15%), and it binds too strongly in 21. That misses our mark of 10%.", "A harder search from other starts, begun on another potential, was made for 24 random cases of this sort. It changed none of 31 barriers by over 0.03 eV, and 2 more had a value in only one of the searches. Rearranged structures are only met by chance, and it met one over 0.1 eV below the usual search's lowest in 1 of those cases. In one its lowest site was 1.6 eV (20%) higher.", "In 15 random cases on flat metals, two more layers with a finer k-mesh and more vacuum changed barriers by a mean of 0.01 eV (2% of their mean size) and at most 0.03 eV, and adsorption energies by a mean of 0.04 eV (1% or less of their mean size) and at most 0.14 eV. In 1 case the larger cell gave no barrier. In one more the two cells' lowest sites were unlike structures, 2.8 eV apart.", "In 11 random cases on flat metals, a wider cell changed barriers by a mean of 0.01 eV (3% of their mean size) and at most 0.07 eV, and adsorption energies by a mean of 0.04 eV (1% of their mean size) and at most 0.11 eV. In one more the two cells' lowest sites were unlike structures, 1.1 eV apart."], "meanings": "An adsorption energy is from the clean slab and the free atom, and is negative where the atom binds. A barrier for hopping is the highest saddle on the lowest route that was found from the adatom's lowest site to a copy of it, less that site's energy. A structure counts as rearranged, and not as a site, if an atom of the slab has left its place, or if the adatom lies over 2 Å below where it would touch the slab from above (by covalent radii). In an exchange the adatom takes a surface atom's place, and that atom becomes the adatom. Its barrier also counts from the lowest site.", "energies_eV": {"barrier for hopping, in the easiest direction": {"r²SCAN+rVV10": 0.736, "PBEsol": 0.645, "RPBE": 0.635}, "barrier for exchange with a surface atom": {"r²SCAN+rVV10": 0.761, "PBEsol": 0.74, "RPBE": 0.644}, "adsorption energy": {"r²SCAN+rVV10": -3.137, "PBEsol": -3.183, "RPBE": -2.646}}, "agreement_between_methods": ["The barrier for hopping spans 0.101 eV among these 3 methods, or 15% of their mean size.", "The adsorption energy spans 0.537 eV among these 3 methods, or 18% of their mean size.", "Of the easiest hop and exchange, the easiest hop is lower in r²SCAN+rVV10 and PBEsol, while the two lie within 0.02 eV in RPBE.", "They agree on the sign of each energy that more than one of them gives."], "second_code": "r²SCAN+rVV10 single points in VASP, on our DFT code's structures in that functional, at 600 eV and with its own PAW datasets, put the barrier for hopping in the easiest direction at 0.742 eV. That is +0.006 eV (+1%) from our DFT code's, and VASP's largest force on a free atom is 0.03 eV/Å.", "rates_per_second": {"about": "At 25, 100, 250 and 400 °C, for crossing one copy of that saddle from the site that its barrier counts from, by transition-state theory with no tunnelling or recrossing. Every method takes r²SCAN+rVV10's prefactors, which treat the adatom alone, on a held slab, as a quantum harmonic oscillator. The prefactors haven't been checked against measurements, and an error of 0.1 eV in a barrier changes a rate 49-fold at 25 °C and 5.6-fold at 400 °C.", "hopping, in the easiest direction": {"prefactor": "1.1e13, 1.0e13, 1.0e13, 1.0e13 (from vibrations of 4.6, 4.6 and 7.1 THz at the site, and 2.0 and 7.3 THz across the saddle)", "r²SCAN+rVV10": "3.8e0, 1.2e3, 8.4e5, 3.2e7", "PBEsol": "1.3e2, 2.0e4, 6.3e6, 1.5e8", "RPBE": "1.9e2, 2.8e4, 7.9e6, 1.8e8", "fastest_over_slowest": "51, 23, 9.4, 5.7"}, "exchange with a surface atom": {"prefactor": "1.1e13, 1.0e13, 1.0e13, 1.0e13 (assumed to be that for hopping in the easiest direction, so these rates may be tenfold off or more)", "r²SCAN+rVV10": "1.4e0, 5.5e2, 4.8e5, 2.1e7", "PBEsol": "3.3e0, 1.1e3, 7.7e5, 3.0e7", "RPBE": "1.4e2, 2.1e4, 6.4e6, 1.5e8", "fastest_over_slowest": "95, 38, 13, 7.5"}}, "routes_in_r²SCAN+rVV10": {"barrier for hopping, in the easiest direction": "Routes of this height span the whole plane. On the corrected potential one of them has 2 moves, of 3.3 and 3.3 Å, and advances by (5.6, 0.0) Å.", "barrier for exchange with a surface atom": "On the corrected potential the Al atom that is pushed out ends 3.3 Å from where the adatom was."}, "sites_and_saddles_in_r²SCAN+rVV10": {"lowest site": {"place": "an hcp hollow (above an atom of the second layer)", "nearest_neighbours_A": "3 Al at 2.64", "height_over_the_clean_slab's_outermost_atom_A": 1.58, "most_displaced_atom_of_the_slab": "Mg, by 0.13 Å", "adatom's_Hirshfeld_moment_muB": 0.0, "change_in_the_work_function_eV": 0.15, "atoms_around_the_adatom_A": "Al 0.00 0.00 0.00; Al 1.48 0.86 -2.01; Al -1.49 0.86 -2.01; Al 0.00 -1.72 -2.01; Mg 0.00 3.23 -1.46; Mg 2.80 -1.62 -1.46; Mg -2.80 -1.62 -1.46"}, "saddle of the hop": {"energy_over_the_lowest_site_eV": 0.736, "place": "the site atop an atom", "nearest_neighbours_A": "1 Al at 2.51, 2 Mg at 3.15", "height_over_the_clean_slab's_outermost_atom_A": 1.78, "most_displaced_atom_of_the_slab": "Al, by 0.38 Å", "adatom's_Hirshfeld_moment_muB": 0.0, "change_in_the_work_function_eV": 0.16, "adatom's_rough_share_of_the_motion_along_the_path": 0.93, "atoms_around_the_adatom_A": "Al 0.00 0.00 0.00; Al -0.02 -0.01 -2.51; Mg -1.40 2.38 -1.52; Mg 1.36 -2.40 -1.53; Al 1.38 2.43 -2.08; Al 2.79 -0.02 -2.09; Al -2.83 -0.03 -2.09; Al -1.44 -2.44 -2.09"}, "saddle of the exchange": {"energy_over_the_lowest_site_eV": 0.761, "nearest_neighbours_A": "1 Al at 2.56, 2 Al at 2.57, 2 Mg at 3.14", "height_over_the_clean_slab's_outermost_atom_A": 1.3, "most_displaced_atom_of_the_slab": "Al, by 2.09 Å, with its neighbours 1 Al at 2.56, 2 Al at 2.61, 2 Mg at 3.12 Å", "adatom's_Hirshfeld_moment_muB": 0.0, "change_in_the_work_function_eV": 0.15, "adatom's_rough_share_of_the_motion_along_the_path": 0.5, "atoms_around_the_adatom_A": "Al 0.00 0.00 0.00; Al 0.00 -2.56 0.04; Al -1.51 1.24 -1.67; Al 1.51 1.24 -1.67; Mg -2.58 -1.32 -1.21; Mg 2.58 -1.33 -1.21; Mg 0.00 3.61 -1.22; Al 0.00 0.26 -3.86"}, "other site 1": {"energy_over_the_lowest_site_eV": 0.137, "place": "an fcc hollow (above no atom of the second layer)", "nearest_neighbours_A": "3 Al at 2.65", "height_over_the_clean_slab's_outermost_atom_A": 1.62, "most_displaced_atom_of_the_slab": "Mg, by 0.12 Å", "adatom's_Hirshfeld_moment_muB": 0.0, "change_in_the_work_function_eV": 0.15, "atoms_around_the_adatom_A": "Al 0.00 0.00 0.00; Al 1.48 -0.85 -2.03; Al 0.00 1.71 -2.03; Al -1.48 -0.85 -2.03; Mg 2.80 1.61 -1.51; Mg 0.00 -3.23 -1.51; Mg -2.80 1.61 -1.51"}}, "clean_surface": {"work_function_eV": {"r²SCAN+rVV10": 3.83, "PBEsol": 3.79, "RPBE": 3.63}}, "free_atom": {"moment_muB": {"r²SCAN+rVV10": 1.0, "PBEsol": 1.0, "RPBE": 1.0}}, "run_times": ["r²SCAN+rVV10 relaxation of a bulk metal in our DFT code (1 atoms): 7 s on 8 vCPUs (AMD EPYC).", "r²SCAN+rVV10 relaxation of a clean slab in our DFT code (64 atoms): 81 s on 16 vCPUs (AMD EPYC).", "search for sites and paths on the learned potential PET-MAD-S v1.6.0 (65 atoms): 343 s on 8 vCPUs (AMD EPYC).", "r²SCAN+rVV10 single points that steer the search in our DFT code, 5 runs (65 atoms): 9 to 13 s each on one H100.", "search for sites and paths on the learned potential PET-MAD-S v1.6.0, corrected to the DFT points so far, 2 runs (65 atoms): 264 to 282 s each on 8 vCPUs (AMD EPYC, Intel Xeon).", "r²SCAN+rVV10 points that settle a minimum, and its search for lower states, in our DFT code, 2 runs (65 atoms): 24 to 26 s each on one H100.", "r²SCAN+rVV10 points that settle a saddle, and its search for lower states, in our DFT code, 2 runs (65 atoms): 24 to 28 s each on one H100.", "r²SCAN+rVV10 single point of a clean slab, with the search for lower states, in our DFT code (64 atoms): 23 s on one H100.", "r²SCAN+rVV10 states of a free atom in our DFT code (1 atoms): 222 s on 8 vCPUs (AMD EPYC).", "r²SCAN+rVV10 single points for the adatom's vibrations in our DFT code, 2 runs (65 atoms): 14 s each on one H100.", "PBEsol relaxation of a bulk metal in our DFT code (1 atoms): 5 s on 8 vCPUs (AMD EPYC).", "PBEsol relaxation of a clean slab in our DFT code, 2 runs (64 atoms): 17 to 20 s each on one H100.", "PBEsol single point of a clean slab, with the search for lower states, in our DFT code (64 atoms): 12 s on one H100.", "PBEsol states of a free atom in our DFT code (1 atoms): 65 s on 8 vCPUs (AMD EPYC).", "PBEsol points that settle a minimum, and its search for lower states, in our DFT code, 2 runs (65 atoms): 19 to 22 s each on one H100.", "PBEsol points that settle a saddle, and its search for lower states, in our DFT code, 2 runs (65 atoms): 21 s each on one H100.", "RPBE relaxation of a bulk metal in our DFT code (1 atoms): 6 s on 8 vCPUs (AMD EPYC).", "RPBE relaxation of a clean slab in our DFT code, 2 runs (64 atoms): 13 to 21 s each on one H100.", "RPBE single point of a clean slab, with the search for lower states, in our DFT code (64 atoms): 13 s on one H100.", "RPBE states of a free atom in our DFT code (1 atoms): 41 s on 8 vCPUs (AMD EPYC).", "RPBE points that settle a minimum, and its search for lower states, in our DFT code, 2 runs (65 atoms): 19 to 42 s each on one H100.", "RPBE points that settle a saddle, and its search for lower states, in our DFT code, 2 runs (65 atoms): 22 to 24 s each on one H100."]}